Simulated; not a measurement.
{"formula": "TlCrWO6", "space_group": "P312", "property": "electric field gradients and quadrupole couplings", "method": {"name": "r²SCAN+U (U = 1 eV on Cr and 3 eV on W)", "program": "dft", "known_error": "In our tests on 74 crystals, none a known magnet or with a U, 83 quadrupole couplings lay typically 10% from the measured ones, but small ones can be far off, and in four salts with nearly degenerate d orbitals Fe's Mössbauer splittings were mostly 1.6 to 3 times too large."}, "notes": ["The gradients are for atoms at rest. Vzz is the tensor's principal value of largest size. A coupling is the size of eQVzz/h, for the isotope's tabulated quadrupole moment Q (Stone, IAEA, INDC(NDS)-0833, 2021).", "Spin–orbit coupling is left out, which can move the gradients at and beside Tl and W. In our tests it moved some heavy elements' by next to nothing, and Bi's in Bi₂Se₃ by over half.", "We haven't compared a gradient at Tl and W with measurement, so the known error doesn't cover it.", "The gradients are those of the magnetic state, whose order, uneven filling of the orbitals or slight distortion can give a site a gradient or an asymmetry that the structure's symmetry forbids. Where it makes a site's atoms differ, the largest is given. An NQR line leaves out the hyperfine field of that order, which would split it.", "The remaining notes are on the crystal's structure and ground state.", "In our tests on oxides, the gap in r²SCAN with a U missed measured ones by 0.5 eV on average, and was about as often too wide as too narrow.", "r²SCAN+U can choose the wrong magnetic order, or give one to a crystal that really has none."], "caution": "Some of these results are doubtful; see the notes after them.", "values": {"sites": {"Tl": {"Vzz_1e21_V_per_m2": -1.81, "asymmetry": 0.0}, "Cr": {"Vzz_1e21_V_per_m2": -0.187, "asymmetry": 0.0, "isotope": "53Cr", "quadrupole_coupling_size_MHz": 0.679, "highest_NQR_line_MHz": 0.34}, "W": {"Vzz_1e21_V_per_m2": 10.2, "asymmetry": 0.0}, "O": {"Vzz_1e21_V_per_m2": 5.34, "asymmetry": 0.86, "Vzz_axis": "at 56° to its shortest bond (to W)", "isotope": "17O", "quadrupole_coupling_size_MHz": 3.31, "highest_NQR_line_MHz": 0.894}}}, "structure": {"cell": {"a": 5.12, "c": 4.734}, "sites": [["Tl", "1a", 0, 0, 0], ["Cr", "1d", "1/3", "2/3", 0.5], ["W", "1f", "2/3", "1/3", 0.5], ["O", "6l", 0.3668, 0.0088, 0.7228]], "relaxed_in": "r²SCAN+U (U = 1 eV on Cr and 3 eV on W)", "starting_structure": "a calculated one from the Alexandria database"}, "ground_state": {"method": "r²SCAN+U", "program": "dft", "energy_above_hull_meV_per_atom": 31, "magnetic_order": "antiferromagnetic"}, "notes_on_the_results": {"notes": ["By Löwdin's projections, O's p orbital along the axis of Vzz holds 1.57 electrons, and the two across it 1.69 each on average. These counts move charge from anions to cations, so they compare only between sites with like neighbours, and to about 0.03 electron. In our tests an imbalance of under 0.2 electron followed the gradient poorly.", "Where the asymmetry is near 1, Vzz's sign and axis say little."]}, "run_times": {"this_property": ["r²SCAN+U single point with electric field gradients (18 atoms, 256 k-points, spin-polarised): 26 s on 16 vCPUs (Intel Xeon).", "r²SCAN+U single point (18 atoms, 256 k-points, spin-polarised): 10 s on 16 vCPUs (AMD EPYC).", "Together these used 9.6 vCPU-minutes."]}}